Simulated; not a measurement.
{"formula": "Au2Zn", "space_group": "Cmcm", "property": "band gap", "method": {"name": "HSE06, without phonons or spin–orbit coupling", "program": "dft", "known_error": "In our tests HSE06 closed several narrow gaps, of up to 0.3 eV, and an optical one of 0.75 eV. A zero can also be false where the real crystal has a lower symmetry."}, "caution": "The crystal's structure or ground state is in some doubt; see the notes after the results.", "values": {"band_gap_eV": 0.0, "band_gap_with_spin_orbit_eV": null}, "structure": {"cell": {"a": 3.742, "b": 12.501, "c": 4.189}, "sites": [["Au", "4c", 0, 0.0751, 0.25], ["Au", "4c", 0, 0.7601, 0.25], ["Zn", "4c", 0, 0.4134, 0.25]], "relaxed_in": "r²SCAN", "starting_structure": "a guess, made by putting other elements into another crystal's structure, and relaxing or resizing it with learned potentials"}, "ground_state": {"method": "r²SCAN", "program": "dft", "energy_above_hull_meV_per_atom": 11, "band_gap_eV": 0.0, "band_gap_with_spin_orbit_eV": 0.0, "magnetic_order": "none"}, "notes_on_the_results": {"notes": ["HSE06 with spin–orbit coupling wasn't run, since so plain a metal would have no gap with it either.", "The remaining notes are on the crystal's structure and ground state.", "Another structure of this formula, one built by analogy with a form of MgAu₂, in space group Immm, lies 6 meV per atom below the crystal."]}, "run_times": {"this_property": ["HSE06 single point with band energies (6 atoms, 300 k-points, bands at 7 k-points): 43 s on 16 vCPUs (Intel Xeon)."]}}